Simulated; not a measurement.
{"formula": "Na2Si3O7", "space_group": "P2_1/c", "property": "Bader charges", "method": {"name": "r²SCAN, with Bader's analysis of the density", "program": "our DFT code", "known_error": "In our tests on over 100 crystals, our DFT code's and VASP's mean charges of an element differed by 0.01 e in the median, and by about 0.3 e at most, in perchlorates, where our DFT code's match a calculation with all the electrons."}, "notes": ["Sites are numbered by element in the order of the structure's list, and are given only where an element's atoms differ by 0.05 e or more.", "A Bader charge is not an oxidation state: in a salt it's usually smaller, and in an alloy it also counts how the atoms share the space.", "Our own script averages the atoms' charges, and gives any maximum of the density on a bond between two like atoms of a non-metal or metalloid to those atoms.", "The remaining notes are on the crystal's structure and ground state.", "The gap in r²SCAN is typically 20 to 30% too narrow, by our tests."], "caution": "The crystal's structure or ground state is in some doubt; see the notes after the results.", "values": {"mean_charges_e": {"Na": 0.9, "Si": 3.34, "O": -1.69}, "charges_of_unlike_sites_e": {"O1": -1.7, "O2": -1.65, "O3": -1.7, "O4": -1.7, "O5": -1.7, "O6": -1.7, "O7": -1.64}, "mean_basin_volumes_Å3": {"Na": 9.3, "Si": 2.8, "O": 18.4}}, "structure": {"cell": {"a": 7.212, "b": 10.582, "c": 9.805, "beta": 120.39}, "sites": [["Na", "4e", 0.2141, 0.198, 0.1194], ["Na", "4e", 0.2497, 0.5632, 0.0726], ["Si", "4e", 0.1638, 0.0675, 0.8145], ["Si", "4e", 0.2793, 0.6047, 0.727], ["Si", "4e", 0.3797, 0.6847, 0.476], ["O", "4e", 0.015, 0.5995, 0.6341], ["O", "4e", 0.1, 0.1057, 0.6415], ["O", "4e", 0.2163, 0.585, 0.3454], ["O", "4e", 0.3274, 0.7053, 0.6177], ["O", "4e", 0.3526, 0.6795, 0.8938], ["O", "4e", 0.3729, 0.1437, 0.953], ["O", "4e", 0.3926, 0.026, 0.2535]], "relaxed_in": "r²SCAN", "starting_structure": "a calculated one from the Materials Project"}, "ground_state": {"method": "r²SCAN", "program": "our DFT code", "energy_above_hull_meV_per_atom": 18, "magnetic_order": "none"}, "notes_on_the_results": {"notes": ["The basins leave out 3% of the cell, where the density is under 0.001 electrons per bohr³.", "The remaining notes are on the crystal's structure and ground state.", "Learned potentials relaxed some other structures of this formula and put them higher, and DFT didn't calculate them, so one may still be lower."]}, "run_times": {"this_property": ["Our DFT code, r²SCAN single point with Bader charges (48 atoms, 60 k-points): 31 s on 16 vCPUs (AMD EPYC)."]}}